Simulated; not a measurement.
{"formula": "CaBi2", "space_group": "Cmcm", "property": "relaxed structure and ground state", "method": {"name": "r²SCAN+D3", "program": "dft", "in_general": "The crystal is relaxed with density functional theory in a plane-wave PAW code, using r²SCAN+D3, with spin. That is r²SCAN, a meta-GGA functional, with the D3(BJ) correction for dispersion forces. DFT starts from a learned potential's guess (PET-MAD or PET-OMat) where that lies near the starting structure, and from the starting structure too where the guess goes far. A few collinear magnetic orders are tried wherever a moment survives, and the relaxation keeps the starting symmetry unless such an order lowers it. All this is at 0 K, for perfectly ordered crystals, without zero-point energy, spin–orbit coupling or a Hubbard U. D3 adds an attraction between pairs of atoms, whose strength goes by their elements and their numbers of neighbours. It is used with Becke–Johnson damping and without its three-body term. D4 has one, but its pair terms differ too, since they depend on charges and have other fitted numbers. In the binding between layers, chains or molecules, that difference outweighed the triples in about half of 38 crystals that we compared. For some elements the pairs' strength can change abruptly with the number of neighbours, which put steps of up to 75 meV per atom in the energies of their measured crystals as we scaled the cells. Such steps turned up with Cr, Mn, Fe, Co, Ni, Ge, Mo, Tc, Ru, Pd, In, Sn, W, Re, Tl and Pb, though seldom with some of them."}, "values": {"volume_Å3_per_atom": 30.36, "density_g_per_cm3": 8.35, "formation_energy_eV_per_atom": -0.654, "band_gap_eV": 0.0, "magnetic_order": "none"}, "structure": {"cell": {"a": 4.723, "b": 17.155, "c": 4.496}, "sites": [["Ca", "4c", 0, 0.1003, 0.25], ["Bi", "4c", 0, 0.4359, 0.25], ["Bi", "4c", 0, 0.7418, 0.25]], "relaxed_in": "r²SCAN+D3", "starting_structure": "a measured one from the Crystallography Open Database", "before_relaxation": {"space_group": "Cmcm", "cell": {"a": 4.697, "b": 17.069, "c": 4.613}, "sites": [["Ca", "4c", 0, 0.0974, 0.25], ["Bi", "4c", 0, 0.4342, 0.25], ["Bi", "4c", 0, 0.7449, 0.25]]}}, "measured": ["Measured at an unlisted temperature: a = 4.697 Å, b = 17.069 Å and c = 4.613 Å (Winiarski et al., Physical Chemistry Chemical Physics, 2016; COD 7226121). The relaxed volume is 1.5% smaller. In the measured cell, the relaxed fractional coordinates put every atom within 0.06 Å of its measured place."], "notes_on_the_results": {"notes": ["Relaxed CaBi₂: space group Cmcm, 6 atoms in the primitive cell, 30.36 Å³ per atom, 8.35 g/cm³", "Neighbours: Ca has 10 Bi at 3.32 to 3.68 Å and 2 Ca at 4.11 Å. Bi1 has 2 Bi at 3.15 Å and 6 Ca (4 at 3.32 and 2 at 3.68 Å). Bi2 has 4 Bi at 3.27 Å and 4 Ca (2 at 3.39 and 2 at 3.52 Å).", "Formation energy: −0.654 eV per atom, from fcc Ca (space group Fm-3m) and rhombohedral Bi (space group R-3m).", "Magnetism: no moments survive from a start with parallel spins.", "Band gap (r²SCAN+D3): none, so it is a metal. Its electrons could fill whole bands, but these overlap the next by at least 1.24 eV. The density of states at the Fermi level, averaged over about 0.1 eV, is 0.29 per eV per atom."]}, "run_times": {"this_calculation": ["r²SCAN+D3 single point, 4 runs (6 atoms): from 7 s (48 k-points, spin-polarised) to 21 s (512 k-points) on 4 vCPUs, summing to 56 s.", "r²SCAN+D3 relaxation (6 atoms, 224 k-points, 6 steps): 21 s on 4 vCPUs (AMD EPYC).", "r²SCAN+D3 relaxation (6 atoms, 512 k-points, 5 steps): 9 s on 16 vCPUs (AMD EPYC).", "r²SCAN+D3 single point with band energies (6 atoms, 280 k-points, bands at 220 k-points): 7 s on 16 vCPUs (AMD EPYC).", "s-dftd3, D3 dispersion energies at several volumes (6 atoms): 2 s on 4 vCPUs (AMD EPYC).", "Together these used 9.5 vCPU-minutes."]}}